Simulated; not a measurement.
{"formula": "Sr2Ag6ZnGa", "space_group": "C2/m", "property": "orbital make-up of the electronic states", "method": {"name": "r²SCAN, with Löwdin's projections of the states", "program": "our DFT code", "known_error": "In our tests on 61 crystals, our DFT code and VASP agreed within 0.05 eV on a centre and 1 point on a share nine times in ten, but another choice of orbitals often changes a share by 10 to 60% of itself, and typically moves a centre by 0.1 eV, or by 0.3 for an early metal's d and 0.7 for a metal's p."}, "notes": ["Our DFT code projects the states on free atoms' orbitals, made orthogonal by Löwdin's method, and our own script averages over energy, so counts and shares are approximate.", "A shell's centre is the mean energy of the middle 80% of its filled states, over all its element's atoms, and its marks are the means around their 10% and 90% points. Its count includes its share of the bonds, so a formally empty shell has one too.", "In our tests against measurement (in arXiv:1505.05245 and arXiv:2007.11150), r²SCAN put the d states of Zn and Cd 1.6 to 3.2 eV too high.", "Energies are from the Fermi level, and states are counted down to −12 eV, or −17 for Zn 3d, Ga 4s and Ga 4p. A shell may have gaps between its marks, so its centre is a mean and needn't be a level. Weight in a distant band can pull a mark far out, and the centre too.", "Densities of states are of both spins, and are converged to about 5%, except beside narrow peaks and in dips. Those at the Fermi level are averaged over about 0.1 eV, so beside a steep edge they take in its tail.", "The empty d shell of Sr is projected on for the shares, and not for the counts.", "The d shell of Sr is wide enough to take in part of the neighbours' states, so its weight at the Fermi level can be too high."], "caution": "Some of these results are doubtful; see the notes after them.", "structure": {"cell": {"a": 12.908, "b": 5.684, "c": 8.728, "beta": 132.46}, "sites": [["Sr", "4i", 0.2481, 0, 0.7013], ["Ag", "4i", 0.2486, 0, 0.1044], ["Ag", "8j", 0.0147, 0.2491, 0.7647], ["Zn", "2a", 0, 0, 0], ["Ga", "2d", 0, 0.5, 0.5]], "relaxed_in": "r²SCAN", "starting_structure": "a calculated one from the Alexandria database"}, "values": {"filled_shells": {"Ag 4d": {"electrons_per_atom": 9.9, "centre_eV": -5.06, "lower_mark_eV": -6.1, "upper_mark_eV": -4.2}, "Zn 3d": {"electrons_per_atom": 10.0, "centre_eV": -7.53, "lower_mark_eV": -7.8, "upper_mark_eV": -6.8}, "Ga 4s": {"electrons_per_atom": 1.5, "centre_eV": -6.33, "lower_mark_eV": -8.3, "upper_mark_eV": -1.4}, "Ga 4p": {"electrons_per_atom": 3.0, "centre_eV": -2.26, "lower_mark_eV": -5.7, "upper_mark_eV": -0.3}}, "states_at_the_fermi_level_per_eV_per_atom": 0.41, "mean_states_per_eV_per_atom_in_ranges_from_the_fermi_level": {"−1.5 to 0 eV": 0.35, "−0.3 to 0 eV": 0.41, "0 to 0.3 eV": 0.4, "0 to 1.5 eV": 0.46}, "shares_at_the_fermi_level_percent": {"Sr 4d": 29, "Ga 4p": 20, "Ag 4d": 7, "Ga 4s": 2, "the rest": 43}, "states_at_the_fermi_level_per_eV_per_atom_of_its_element": {"Sr 4d": 0.59, "Ag 4d": 0.047, "Zn 3d": 0.006, "Ga 4s": 0.063, "Ga 4p": 0.81}}, "ground_state": {"method": "r²SCAN", "program": "our DFT code", "energy_above_hull_meV_per_atom": 101, "magnetic_order": "none"}, "notes_on_the_results": {"notes": ["Within 1.5 eV of the Fermi level the density of states, per eV and atom and averaged over about 0.1 eV, is highest (0.62) at +1.40 eV. Within 1.5 eV of the Fermi level it is lowest (0.27) at −1.35 eV.", "The rest of the states lies in shells that aren't named, such as most elements' outer s, or in no orbital, as between the atoms. At the Fermi level it is so large that the named shells are a poor description. Most metals' empty p shells aren't projected on, so their neighbours' counts and shares take in part of that weight."]}, "run_times": {"this_property": ["Our DFT code, r²SCAN single point with density of states, 2 runs (10 atoms, 7×7×7 k-mesh, 14×14×14 k-mesh for the density of states): 55 to 61 s each on 16 vCPUs (AMD EPYC).", "Of these, the runs added for the analysis of the shells (methods run: r²SCAN) used 16 vCPU-minutes.", "Of these, the runs added for the analysis of the Fermi level (methods run: r²SCAN) used 15 vCPU-minutes.", "A calculation may also rest on runs that weren't added for it."]}}